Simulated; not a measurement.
{"formula": "Tl3Ho2PuS6", "space_group": "C2/m", "property": "effective masses", "method": {"name": "r²SCAN+rVV10 without spin–orbit coupling or phonons, as the bare bands' conductivity masses, averaged over each edge's carriers at 300 K", "program": "Our DFT code and BoltzTraP2 26.3.1"}, "notes": ["A carrier's mass is the harmonic mean over directions.", "The distance to the next band is the least at one k-point, among the states within 0.1 eV of the edge.", "Real 4f levels, which are left out, can lie within the gap, and then take the place of a band edge.", "The moments are held in their order, which a real crystal may have lost at 300 K. Another order, even of nearly the same energy, can halve or double a heavy mass.", "Values are capped at 50 mₑ. A heavier mass is only rough, and the interpolation's noise can make it far too light.", "In reality an actinide's 5f bands are much changed by spin–orbit coupling and by correlation, which are left out, so the figures for any edge that is made of them are only a rough guide.", "The remaining notes are on the crystal's structure and ground state.", "Ho is calculated as trivalent, with its 4f electrons held in the core, so their moment and levels are left out. Its PAW file is pslibrary's, regenerated with an added f projector that was set by agreement with VASP.", "A partly filled 5f shell has several states in r²SCAN, and a calculation can end in one that is up to 0.1 eV per atom above the lowest, with another gap and another ranking of the magnetic orders.", "r²SCAN puts the filled 5f levels of plutonium too high and the empty ones too low, so the real gap may be much wider than r²SCAN's.", "With spin–orbit coupling a gap in r²SCAN+rVV10 is usually too narrow, so it needn't be nearer the real one than the gap without.", "The ground state's values with spin–orbit coupling are our DFT code's without it, plus the changes that VASP finds in r²SCAN, since our DFT code can't add it with our PAW files that hold 4f electrons in the core.", "r²SCAN+rVV10 can choose the wrong magnetic order, or give one to a crystal that really has none."], "caution": "Some of these results are doubtful; see the notes after them.", "values": {"electron_mass_mₑ": 18, "electron_masses_by_direction_mₑ": {"along a": 8.5, "along b": 21, "normal to the ab plane": "over 50"}, "electron_density_of_states_mass_mₑ": 14, "effective_density_of_conduction_states_at_300_K_per_cm3": 1.3e+21, "distance_to_the_next_conduction_band_of_its_spin_eV": 0.06, "hole_mass_mₑ": "over 50", "hole_masses_by_direction_mₑ": {"along b": 30, "along a": 47, "normal to the ab plane": "over 50"}, "hole_density_of_states_mass_mₑ": 17, "effective_density_of_valence_states_at_300_K_per_cm3": 1.7e+21, "distance_to_the_next_valence_band_of_its_spin_eV": 0.0}, "structure": {"cell": {"a": 6.933, "b": 12.062, "c": 7.784, "beta": 107.4}, "sites": [["Tl", "2a", 0, 0, 0], ["Tl", "4g", 0, 0.3347, 0], ["Ho", "4h", 0, 0.1668, 0.5], ["Pu", "2d", 0, 0.5, 0.5], ["S", "4i", 0.2264, 0, 0.6991], ["S", "8j", 0.2366, 0.3297, 0.7002]], "relaxed_in": "r²SCAN+rVV10", "starting_structure": "a calculated one from the Alexandria database"}, "ground_state": {"method": "r²SCAN+rVV10", "program": "our DFT code", "energy_above_hull_meV_per_atom": 1, "magnetic_order_without_4f_moments": "antiferromagnetic"}, "notes_on_the_results": {"notes": ["Electrons: 8.46 mₑ along a, 21.0 along b and 550 normal to the ab plane, with a harmonic mean of 17.9. Their density-of-states mass, with all bands and valleys, is 13.8 mₑ. At the edge's own wavevector, the next band of its spin lies 0.15 eV higher. Among the states within 0.1 eV of the edge, that vertical distance falls to about 0.06 eV.", "Holes: 30.3 mₑ along b, 47.0 along a and 1300 normal to the ab plane, with a harmonic mean of 55. Their density-of-states mass, with all bands and valleys, is 16.9 mₑ. At the edge's own wavevector, the next band of its spin lies 0.11 eV lower. Among the states within 0.1 eV of the edge, that vertical distance falls to zero.", "HSE06 puts a band edge in another valley, so the masses may differ from these.", "The gap of these bands, 1.00 eV, is well under HSE06's, 2.23, so their edges may be other states than the real ones, or have other shapes.", "The magnetic cell is twice as large as the crystal's primitive cell. That folds the bands, so the next band can be the same one, brought from another wavevector.", "A check of the slopes at some points suggests that the interpolation makes the holes about 8% too heavy.", "The remaining notes are on the crystal's structure and ground state.", "The ground state's moments on plutonium are the spins alone, without the orbital moments that spin–orbit coupling brings. The real moments on plutonium, and their order, may be quite different, or they may vanish.", "The ground state's band edges weren't searched for again with spin–orbit coupling, so its gap with that may be too wide."], "on_the_method": {"known_error": "We have no test on magnets or on bands as narrow as its electrons' and holes', whose masses depend strongly on the functional, and whose real carriers often hop as small polarons."}}, "run_times": {"this_property": ["Our DFT code, r²SCAN+rVV10 single point with band energies, 5 runs (24 atoms, 80 k-points, spin-polarised): from 1.8 min (bands at 1 k-point) to 19 min (bands at 320 k-points) on 16 vCPUs (Intel Xeon), summing to 47 min.", "BoltzTraP2, band interpolation and Boltzmann transport (24 atoms, 12 bands, 100 irreducible k-points): 3 s on 4 vCPUs (AMD EPYC).", "Together these used 13 vCPU-hours."]}}